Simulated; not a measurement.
{"formula": "LaFe3Si2", "space_group": "P6_3/mmc", "property": "magnetic ground state among collinear orders", "method": {"name": "r²SCAN", "program": "dft", "known_error": "On metals of V to Ni other than oxides and halides in our tests, it told rightly whether a magnet has a net moment or is an antiferromagnet in 82 of 96, made strong magnets' net moments 14% too large on average, and gave moments to 13 of 22 that have no magnetic order. Its competing phases and elements may have used any of our builds. Put on one zero, their energies agreed within 0.13 meV per atom in nine of ten, but about one magnetic run in fifty ended in another state."}, "notes": ["The moments are spins alone, and a site's is that within a sphere whose radius is about 0.4 of its atom's shortest bond.", "A label such as Fe1 counts that element's sites, in the structure's order.", "Moments that are too large can reverse the polarisation's sign, as they do in iron.", "In our tests r²SCAN made most magnetic metals' net moments too large, a few by over half. A weak moment can be several times too large, and even a large one may not be real."], "caution": "Some of these results are doubtful; see the notes after them.", "values": {"magnetic_order": "ferromagnetic", "kind_of_order_is_decided_in_this_method": true, "net_moment_μB_per_formula_unit": 6.19, "magnetisation_T": 0.74, "site_moments_μB": {"La": -0.09, "Fe1": 2.76, "Fe2": 1.97, "Si": -0.06}, "spin_polarisation_at_fermi_level_percent": -13, "list_of_orders": [{"order": "parallel spins", "energy_meV_per_magnetic_atom": 0}, {"order": "spins opposed in none of the Fe1–Fe2 pairs at 2.49 Å, none of the Fe2–Fe2 pairs at 2.97 Å and all at 5.22 Å", "energy_meV_per_magnetic_atom": 11.3}, {"order": "spins opposed in 1/3 of the Fe1–Fe2 pairs at 2.49 Å, 1/3 of the Fe2–Fe2 pairs at 2.97 Å and none at 5.22 Å", "energy_meV_per_magnetic_atom": 82}, {"order": "spins opposed in all of the Fe1–Fe2 pairs at 2.49 Å, none of the Fe2–Fe2 pairs at 2.97 Å and none at 5.22 Å", "energy_meV_per_magnetic_atom": 371}]}, "structure": {"cell": {"a": 3.994, "c": 14.191}, "sites": [["La", "2b", 0, 0, 0.25], ["Fe", "2a", 0, 0, 0], ["Fe", "4f", "1/3", "2/3", 0.0659], ["Si", "4f", "1/3", "2/3", 0.5998]], "relaxed_in": "r²SCAN", "starting_structure": "a calculated one from the Alexandria database"}, "ground_state": {"method": "r²SCAN", "program": "dft", "energy_above_hull_meV_per_atom": 0}, "notes_on_the_results": {"notes": ["By their coarse meshes of k-points, the list's energies can be several meV off.", "The polarisation is averaged over about 0.1 eV, and is negative since it favours the minority spin.", "This is the lowest state found from 20 collinear starts. The list's distances and energies, per Fe, are from rougher runs with fewer k-points, on the structure relaxed from parallel spins. With the two compared states relaxed and with the full k-points, the best other state lies 10.5 meV per Fe higher. The list leaves out further states, from +106 up."]}}